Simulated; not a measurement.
{"formula": "Lu3SnC", "space_group": "Pm-3m", "property": "surface energy and work function", "of": {"face": "(1 1 1)", "terminations": ["C, with Lu3Sn at 1.36 Å beneath it as cut", "Lu3Sn, with C at 1.36 Å beneath it as cut"]}, "method": {"name": "r²SCAN on a slab", "program": "dft", "known_error": "In our r²SCAN tests, work functions were 0.2 eV too low on average and up to 0.7 (37 faces of 16 crystals), and five elements' mean surface energies within 21% of measurement; compounds' are untested."}, "notes": ["The surface stress is rough: in our test on one face of a metal, it went from 0.8 to 1.9 N/m with the mesh and the thickness.", "The cut breaks 15.5 Lu–Lu (3.34 Å), 15.5 Lu–Sn (3.34 Å) and 7.8 Lu–C (2.36 Å) bonds per nm², for the two new faces together.", "The slab's two sides differ, so its energy and stress are their means, and any pair of numbers is in the order of the terminations.", "The slab is bare and stoichiometric. A learned potential (PET-OMat) chose its cut and starting positions, from which r²SCAN relaxed it, with its middle held. A reconstruction may have been missed, and no other thickness was tried.", "The values leave out spin–orbit coupling."], "structure": {"cell": {"a": 4.726}, "sites": [["Lu", "3c", 0, 0.5, 0.5], ["Sn", "1a", 0, 0, 0], ["C", "1b", 0.5, 0.5, 0.5]], "relaxed_in": "r²SCAN", "starting_structure": "a calculated one from the Materials Project", "slab": {"atoms": 30, "thickness_A": 16.4, "surface_cell": {"a": 6.68, "b": 6.68, "gamma": 60.0}}}, "values": {"mean_surface_energy_J_per_m2": 1.75, "work_function_eV": [4.48, 3.78], "mean_tensile_surface_stress_averaged_over_directions_N_per_m": 0.7, "outer_atoms_move_out_from_slab_middle_A": [{"C": -0.32}, {"Lu": 0.1, "Sn": -0.06}]}, "ground_state": {"method": "r²SCAN", "program": "dft", "energy_above_hull_meV_per_atom": 0, "magnetic_order": "none"}, "notes_on_the_results": {"notes": ["Another cut of this face gives 1.71 J/m²."]}, "run_times": {"this_property": ["The learned potential PET-OMat, first guess at the structure, which DFT may not use (5 atoms): 7 s on 4 vCPUs (AMD EPYC).", "The learned potential PET-OMat, screening and relaxations of candidate slabs, 3 runs (at most 112 atoms): from 25 s (1 face) to 94 s (7 faces) on 16 vCPUs (AMD EPYC), summing to 2.6 min.", "r²SCAN relaxation in a fixed cell, 4 runs (cell with vacuum): from 20 s (15 atoms, 64 k-points, 5 steps) to 2.9 min (60 atoms, 24 k-points, 7 steps) on 16 vCPUs (AMD EPYC), summing to 4.7 min.", "r²SCAN single point, 4 runs: from 26 s (5 atoms, 2,016 k-points) to 78 s (15 atoms, 144 k-points, cell with vacuum) on 4 vCPUs (AMD EPYC), summing to 3.4 min.", "r²SCAN single point, 4 runs: from 54 s (30 atoms, 81 k-points, cell with vacuum) to 2.4 min (60 atoms, 45 k-points, cell with vacuum) on 16 vCPUs (AMD EPYC), summing to 5.1 min.", "Together these used 3.6 vCPU-hours.", "These runs were for 4 cuts of its faces together."]}}